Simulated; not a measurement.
{"material": "amorphous SiO₂/largely crystalline HfO₂ with an oxide layer of 50% Tc and 50% Yb", "family": "dipole layers between amorphous silica and largely crystalline hafnia", "design": {"dopant": "Tc", "codopant": "Yb", "share": 50}, "added_cations_1e14_per_cm2": {"Tc": 3.63, "Yb": 3.63}, "method": "Learned potentials made this structure. NEP89 quenched the two films, and PET-MAD relaxed them, and then, with every mass set to 25 u, melted the middle of the stack at 5000 K, held it at 3200 K for 4.5 ps, cooled it to 1400 K in 9 ps and then to 100 K, and relaxed it. r²SCAN in VASP at 420 eV (PAW, Γ point, dipole correction) then relaxed it for up to 12 steps, towards 0.12 eV/Å. Atoms tagged 0 stayed where the potentials put them, and those tagged 2 moved as one body. A threshold shift is the vacuum step of a blank, which is the same stack with a layer of HfO₂, less this stack's. The learned potential is poor for open 4f shells, so it melted Lu in place of Yb, and only the DFT relaxation tells the two apart. There Yb is trivalent, with its 4f electrons held in the core, so their levels are left out of the gap. In trials with Tc alone, no chain of bonds joined the silica to the hafnia in 8 of 11 cells. The shift of such a cell is that of two separate faces with the oxide between them, and not of a bonded gate stack. Our DFT code has no PAW file of Eu, Gd or Yb with 4f in the core, so VASP calculated these cells. The undoped ones are our DFT code's.", "check_against_measurements": "This method missed its check: for six elements, differences between mean shifts were 0.32 V off, where 0.25 was allowed and predicting no change gives 0.44. That supports a large change's direction, and not its size. The other quantities are unchecked. No measured shift was compared for Tc. No measured shift was compared for Yb.", "limits": "There is no silicon channel, gate metal or fixed charge, and the layer was put at the interface by hand. The potentials have no explicit long-range electrostatics. PET-MAD's energies favour large dipoles more than r²SCAN's do, so it probably exaggerates differences between layers. The slab's free faces can set its gap. The melt's height is fixed by an assumed volume for each oxide, which the added thickness mostly repeats.", "note": "This is one small glass. Its step scatters from glass to glass by 0.6 to 1.2 V, depending on the layer, so only the mean of many is a prediction. A state's shares are of its weight inside VASP's PAW spheres, and another division would give other shares.", "zero_of_the_shifts": "The blank only adds HfO₂ to HfO₂, which should shift nothing, yet its vacuum step lies 0.26 ± 0.05 V from that of the stack with no layer, for an unknown cause. So the zero of these shifts is unsure by about that much, and those from the blank were mostly more negative than the measured ones.", "r2SCAN": {"vacuum_step_hafnia_less_silica_eV": -1.011, "slab_gap_eV": 1.095, "highest_filled_state_shares": {"O": 0.9, "Si": 0.01, "Hf": 0.0, "Tc": 0.01, "Yb": 0.09}, "lowest_empty_state_shares": {"O": 0.33, "Si": 0.0, "Hf": 0.05, "Tc": 0.6, "Yb": 0.03}, "threshold_shift_V": 0.557, "largest_force_left_eV_per_angstrom": 0.399, "dopants": {"Tc": {"effective_coordination_number": 4.29, "oxygen_bond_angstrom": 1.749, "share_of_its_oxygens_on_Si": 0.06, "share_of_its_oxygens_on_Hf": 0.5}, "Yb": {"effective_coordination_number": 5.15, "oxygen_bond_angstrom": 2.169, "share_of_its_oxygens_on_Si": 0.16, "share_of_its_oxygens_on_Hf": 0.58}}, "Si_O_Si_bridges": 46, "oxygens_on_one_Si": 4, "O_O_bonds": 0}, "structure_from_the_learned_potentials": {"cell_angstrom": [10.5, 10.5, 31.0], "elements": "O O Si Si Si O O O Si O O Si O O Si O Si O Si Si O O O O O Si O Si O O O O Si O Si Si O O Si O O O O Si O O O O O O Si O O Si O O O O O O Si O Si O Si Si O O O Si Si O O O O O O O Hf O O Hf O Hf O Hf Hf O Hf O Hf Hf O O Hf O O O Hf O O O O O O Hf O O Hf O O Hf O O Hf O Hf O Hf O Hf Hf Hf O Hf O Hf O O O Hf O O O O O O O O O Hf O O Hf Tc O O Tc O O O O O O O Yb O O O Tc O Yb O Yb O Yb O O O O Tc O", "tags": "1110001110011001101110100001111000000010001001111010111100111110101110002211112111212211122112112221222112211121111121111221221112121211221111121111111111111111111111111111", "positions_angstrom": [[4.269, 9.057, 10.558], [9.882, 0.639, 10.627], [0.94, 6.431, 10.979], [5.177, 0.056, 6.949], [10.236, 8.836, 7.335], [8.065, 0.122, 8.648], [3.176, 3.438, 12.337], [3.754, 0.988, 10.327], [6.761, 1.202, 12.516], [1.141, 4.42, 7.728], [4.697, 5.555, 5.768], [1.662, 3.404, 11.666], [8.239, 1.881, 12.135], [2.021, 5.082, 5.364], [1.091, 3.98, 6.162], [2.149, 7.452, 11.381], [4.609, 8.193, 14.494], [6.965, 6.523, 6.912], [9.088, 10.015, 9.772], [4.531, 4.147, 9.236], [0.981, 6.311, 9.372], [5.476, 10.496, 8.512], [8.136, 6.755, 9.338], [4.266, 1.364, 6.55], [8.49, 2.088, 6.919], [3.159, 6.142, 5.894], [2.283, 10.496, 5.578], [5.004, 10.456, 10.119], [1.17, 4.956, 11.641], [1.782, 2.718, 10.19], [4.728, 6.777, 11.534], [9.384, 10.019, 6.539], [2.674, 8.983, 6.092], [4.204, 9.258, 6.669], [2.622, 1.268, 6.562], [8.585, 3.684, 6.575], [8.774, 4.814, 7.756], [2.877, 6.382, 7.481], [2.832, 1.85, 9.334], [6.706, 0.15, 6.342], [2.934, 7.616, 5.21], [1.292, 8.655, 6.923], [10.07, 0.19, 13.223], [8.154, 0.487, 7.07], [1.854, 2.555, 5.983], [8.35, 8.932, 10.753], [3.244, 5.076, 9.581], [7.01, 0.529, 13.936], [5.241, 3.821, 10.631], [9.471, 7.399, 7.142], [4.82, 3.611, 12.197], [7.084, 4.106, 5.984], [7.37, 6.63, 11.851], [9.785, 1.334, 12.104], [6.192, 0.339, 11.182], [3.631, 8.497, 13.192], [10.009, 3.853, 5.729], [5.543, 4.683, 8.132], [4.164, 0.202, 19.072], [9.945, 6.917, 11.357], [8.449, 7.302, 10.831], [5.521, 4.868, 12.984], [3.665, 7.993, 11.626], [2.164, 1.002, 8.122], [5.927, 6.391, 12.56], [2.068, 5.464, 8.544], [0.449, 2.501, 12.314], [3.843, 2.857, 8.573], [5.588, 2.317, 12.73], [8.352, 6.4, 7.774], [6.032, 5.204, 6.658], [10.206, 9.215, 8.915], [9.277, 3.286, 24.145], [1.771, 10.147, 23.527], [4.757, 3.726, 20.898], [7.569, 4.912, 18.748], [9.095, 6.963, 17.317], [9.854, 3.493, 20.006], [3.214, 8.547, 23.975], [0.009, 0.828, 19.914], [8.636, 10.201, 21.357], [8.334, 8.286, 20.961], [9.856, 8.63, 25.79], [5.74, 3.654, 22.775], [1.802, 1.552, 25.452], [2.983, 1.51, 23.789], [5.172, 7.324, 21.553], [4.935, 5.668, 22.886], [7.407, 6.868, 18.332], [4.031, 3.329, 23.941], [8.589, 1.367, 23.941], [0.281, 0.036, 21.805], [3.222, 7.873, 22.07], [6.713, 4.703, 24.686], [5.808, 10.429, 22.919], [9.524, 6.634, 20.036], [9.668, 6.98, 23.904], [7.115, 7.693, 25.716], [5.839, 6.567, 24.765], [3.193, 8.651, 17.986], [9.782, 10.122, 23.65], [1.407, 3.502, 23.652], [1.883, 8.598, 25.605], [6.721, 1.946, 23.302], [6.969, 0.317, 17.432], [0.528, 6.873, 25.365], [1.625, 6.762, 23.666], [9.842, 1.814, 22.339], [3.93, 6.646, 17.595], [2.29, 4.983, 21.923], [1.794, 4.977, 25.674], [4.936, 1.789, 20.087], [6.788, 1.605, 20.183], [0.75, 9.003, 18.696], [0.357, 2.298, 18.652], [1.882, 0.844, 17.992], [8.622, 5.19, 23.906], [3.733, 7.14, 15.464], [0.745, 3.242, 21.686], [1.552, 6.269, 19.78], [0.859, 6.65, 21.637], [2.926, 5.123, 23.966], [0.414, 3.335, 25.346], [3.637, 4.726, 18.078], [8.284, 8.49, 24.312], [9.798, 1.37, 25.633], [8.479, 4.89, 20.454], [10.082, 5.096, 22.14], [4.563, 1.282, 22.024], [7.282, 10.283, 24.309], [3.19, 4.829, 20.032], [9.818, 5.161, 25.686], [10.462, 8.443, 21.599], [5.299, 8.338, 23.528], [7.421, 7.035, 23.132], [1.062, 3.275, 16.83], [3.844, 6.713, 25.027], [4.21, 10.471, 24.213], [5.72, 7.751, 17.691], [6.604, 3.032, 16.004], [0.333, 7.14, 18.195], [6.203, 9.12, 21.373], [1.799, 6.359, 17.088], [0.59, 10.22, 25.239], [2.306, 9.931, 18.912], [5.028, 2.619, 18.112], [0.76, 4.908, 14.547], [0.241, 9.668, 14.726], [5.631, 5.446, 16.809], [7.526, 4.399, 22.157], [5.867, 7.344, 13.879], [4.899, 9.48, 15.357], [3.98, 3.495, 15.648], [6.964, 6.744, 20.469], [0.648, 8.317, 13.645], [8.282, 0.492, 19.205], [4.279, 6.6, 19.803], [1.477, 0.256, 15.057], [0.692, 8.443, 16.096], [5.212, 3.719, 16.758], [9.202, 4.619, 16.361], [1.657, 6.913, 15.024], [2.212, 9.894, 20.614], [5.226, 9.765, 17.369], [1.865, 1.602, 22.07], [7.894, 1.14, 15.764], [9.282, 1.744, 17.633], [8.08, 8.77, 19.102], [9.228, 9.938, 15.556], [9.668, 2.472, 14.833], [10.437, 3.792, 15.607], [1.898, 3.222, 19.898]]}, "structure_after_r2SCAN": {"cell_angstrom": [10.5, 10.5, 31.0], "elements": "O O Si Si Si O O O Si O O Si O O Si O Si O Si Si O O O O O Si O Si O O O O Si O Si Si O O Si O O O O Si O O O O O O Si O O Si O O O O O O Si O Si O Si Si O O O Si Si O O O O O O O Hf O O Hf O Hf O Hf Hf O Hf O Hf Hf O O Hf O O O Hf O O O O O O Hf O O Hf O O Hf O O Hf O Hf O Hf O Hf Hf Hf O Hf O Hf O O O Hf O O O O O O O O O Hf O O Hf Tc O O Tc O O O O O O O Yb O O O Tc O Yb O Yb O Yb O O O O Tc O", "tags": "1110001110011001101110100001111000000010001001111010111100111110101110002211112111212211122112112221222112211121111121111221221112121211221111121111111111111111111111111111", "positions_angstrom": [[4.179, 9.03, 10.405], [9.862, 0.628, 10.644], [0.869, 6.44, 10.946], [5.177, 0.056, 6.949], [10.236, 8.836, 7.335], [8.065, 0.122, 8.648], [3.122, 3.461, 12.307], [3.708, 0.99, 10.321], [6.672, 1.19, 12.407], [1.141, 4.42, 7.728], [4.697, 5.555, 5.768], [1.606, 3.423, 11.642], [8.126, 1.92, 12.015], [2.021, 5.082, 5.364], [1.091, 3.98, 6.162], [2.047, 7.49, 11.356], [4.385, 8.238, 14.378], [6.965, 6.523, 6.912], [9.082, 10.007, 9.769], [4.52, 4.15, 9.224], [0.954, 6.31, 9.346], [5.476, 10.496, 8.512], [8.091, 6.762, 9.332], [4.266, 1.364, 6.55], [8.49, 2.088, 6.919], [3.159, 6.142, 5.894], [2.283, 10.496, 5.578], [4.932, 10.44, 10.07], [1.139, 4.984, 11.635], [1.734, 2.73, 10.174], [4.621, 6.788, 11.501], [9.384, 10.019, 6.539], [2.674, 8.983, 6.092], [4.204, 9.258, 6.669], [2.622, 1.268, 6.562], [8.585, 3.684, 6.575], [8.774, 4.814, 7.756], [2.877, 6.382, 7.481], [2.801, 1.866, 9.333], [6.706, 0.15, 6.342], [2.934, 7.616, 5.21], [1.292, 8.655, 6.923], [9.897, 0.327, 13.258], [8.154, 0.487, 7.07], [1.854, 2.555, 5.983], [8.333, 8.934, 10.75], [3.229, 5.073, 9.589], [6.915, 0.434, 13.775], [5.227, 3.819, 10.614], [9.471, 7.399, 7.142], [4.768, 3.618, 12.167], [7.084, 4.106, 5.984], [7.269, 6.676, 11.852], [9.679, 1.414, 12.059], [6.122, 0.308, 11.114], [3.57, 8.654, 13.02], [10.009, 3.853, 5.729], [5.543, 4.683, 8.132], [3.722, 0.061, 19.003], [9.868, 6.879, 11.346], [8.378, 7.303, 10.83], [5.448, 4.88, 12.958], [3.577, 8.027, 11.525], [2.164, 1.002, 8.122], [5.811, 6.42, 12.545], [2.068, 5.464, 8.544], [0.355, 2.556, 12.278], [3.815, 2.866, 8.566], [5.511, 2.306, 12.685], [8.352, 6.4, 7.774], [6.032, 5.204, 6.658], [10.206, 9.215, 8.915], [8.625, 3.296, 23.87], [1.12, 10.156, 23.251], [4.129, 3.737, 20.686], [7.0, 4.929, 18.494], [8.766, 6.839, 17.079], [9.22, 3.464, 19.779], [2.562, 8.556, 23.7], [-0.596, 0.857, 19.692], [8.012, 10.213, 21.143], [7.734, 8.306, 20.709], [9.204, 8.64, 25.515], [5.124, 3.686, 22.575], [1.15, 1.561, 25.176], [2.331, 1.52, 23.513], [4.587, 7.33, 21.308], [4.307, 5.686, 22.631], [7.092, 6.867, 18.121], [3.379, 3.338, 23.666], [7.937, 1.377, 23.666], [-0.338, 0.058, 21.565], [2.602, 7.859, 21.803], [6.061, 4.712, 24.411], [5.149, 10.43, 22.667], [8.859, 6.65, 19.77], [9.016, 6.99, 23.629], [6.463, 7.703, 25.441], [5.187, 6.576, 24.49], [2.788, 8.655, 17.761], [9.13, 10.131, 23.375], [0.755, 3.512, 23.377], [1.231, 8.608, 25.33], [6.063, 1.953, 23.052], [6.475, 0.352, 17.329], [-0.124, 6.882, 25.09], [0.974, 6.772, 23.391], [9.219, 1.824, 22.092], [3.552, 6.558, 17.363], [1.657, 5.013, 21.666], [1.143, 4.987, 25.399], [4.365, 1.85, 19.87], [6.209, 1.706, 20.0], [0.375, 9.022, 18.518], [-0.185, 2.33, 18.443], [1.451, 0.918, 17.969], [7.97, 5.2, 23.631], [3.373, 7.228, 15.237], [0.099, 3.254, 21.444], [0.955, 6.274, 19.522], [0.242, 6.67, 21.378], [2.274, 5.133, 23.691], [-0.238, 3.344, 25.071], [3.206, 4.625, 17.916], [7.633, 8.499, 24.036], [9.146, 1.379, 25.358], [7.878, 4.883, 20.226], [9.449, 5.118, 21.866], [3.917, 1.246, 21.744], [6.63, 10.293, 24.034], [2.578, 4.857, 19.821], [9.166, 5.17, 25.411], [9.881, 8.469, 21.307], [4.647, 8.348, 23.253], [6.75, 7.03, 22.897], [0.044, 3.796, 16.844], [3.192, 6.723, 24.751], [3.558, 10.48, 23.938], [5.352, 7.581, 17.435], [5.852, 2.81, 15.82], [0.004, 7.165, 17.845], [5.607, 9.122, 21.127], [1.51, 6.313, 16.839], [-0.062, 10.229, 24.964], [1.901, 9.932, 18.758], [4.24, 2.386, 17.849], [-0.088, 5.147, 14.402], [-0.113, 9.74, 14.704], [4.913, 5.249, 16.342], [6.891, 4.404, 21.907], [5.674, 7.361, 13.863], [4.696, 9.504, 15.272], [3.208, 3.276, 15.419], [6.384, 6.764, 20.244], [0.462, 8.492, 13.574], [7.738, 0.577, 19.062], [3.7, 6.593, 19.547], [1.054, 0.271, 15.318], [0.269, 8.31, 15.986], [4.446, 3.544, 16.507], [8.071, 4.718, 15.846], [1.296, 6.911, 14.788], [1.665, 10.006, 20.44], [4.854, 9.646, 17.298], [1.232, 1.634, 21.806], [7.435, 1.16, 15.689], [8.763, 1.754, 17.405], [7.547, 8.823, 18.854], [8.854, 9.932, 15.482], [9.149, 2.584, 14.668], [9.539, 4.057, 15.434], [1.276, 3.285, 19.663]]}, "run_times": ["melt and quench of 2 cells with the learned potential PET-MAD, 64 runs (172 atoms): 3,918 to 6,129 s each on 4 vCPUs (AMD EPYC).", "r²SCAN relaxation in VASP, 125 runs (172 atoms): 1,512 to 23,569 s each on 16 vCPUs (AMD EPYC, Intel Xeon).", "HSE06 single point in VASP, 4 runs (172 atoms): 1,584 to 2,868 s each on 16 vCPUs (AMD EPYC).", "r²SCAN relaxation in VASP, with no result as it passed its time limit, 2 runs: 24,004 s each on 16 vCPUs (AMD EPYC)."]}